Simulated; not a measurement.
{"title": "Diffusion of Hf through hexagonal MoC, by Mo vacancies", "series": ["Guests in hexagonal MoC, on the Mo site", "Hf in conducting carbides, on a metal's site"], "method": "Plane-wave PAW DFT in our DFT code, in a neutral periodic cell of the ideal crystal, of fixed size, at 0 K, with no zero-point energy or spin–orbit coupling. The learned potential PET-OMat-S 1.0 proposed starting structures, and gives none of the values. r²SCAN relaxed them with quicker settings: a 2×2×2 k-mesh, a smearing of 0.2 eV, coarser grids, larger cores for a host's late metals, and plane waves that fade out around 390 eV. r²SCAN's energies are single points at those structures, on a 6×6×6 mesh (interpolated from a coarser one) with that cutoff at 450 eV and a search for lower electronic and magnetic states, and are extrapolated from a smearing of 0.1 eV to none. PBEsol, RPBE and optB86b-vdW gave single points on the coarse mesh, with spin only where r²SCAN has moments and with those structures stretched to each one's own lattice, and take r²SCAN's correction for the mesh.", "search": "The potential found 38 forms and tried 142 paths between them. r²SCAN then made 17 relaxations, screened the saddles that could matter by single points, and made 7 climbing-image elastic bands, from bent starts. No saddle's vibrations were calculated. The search allows one vacancy, within 5.1 Å of the guest, and at most one host atom on a wrong site, so it leaves out clusters of vacancies. This is diffusion through the perfect lattice, while in a real film grain boundaries are often much faster.", "definitions": "The migration barrier is the highest saddle of the lowest path found on which the guest can travel without end, over the defect's lowest form. The pair has to travel as a whole, so the vacancy must also get round the guest, or leave it and come back. A binding energy is positive where the two attract. The activation energies are the highest saddle over the lone guest on its site, with and without the cost of making the vacancy, and hold at low temperature while few guests are paired. But where a vacancy costs less than the binding energy, most guests on these sites are paired in equilibrium, so the one with equilibrium vacancies counts from the pair, and equals the migration barrier. Clusters aren't allowed for. A guest that prefers another sort of site has to pay that difference too. A removed host atom goes to a reservoir at either of two limits. Each is where the host meets that pure element (body-centred cubic Mo; diamond) or, if that comes first, where the other element's vacancies cost nothing. Each method has its own limits, which are named as in r²SCAN. These are outer bounds, which ignore antisites, the host's other compounds and any that the guest would form. A relaxation volume is by how much the defect would swell the crystal at a fixed shape (which the bulk modulus also assumes), and directions are on the conventional cell's three axes.", "known_errors": "Against measurements, the main method's activation energies with equilibrium vacancies, taken at a pure element's chemical potential or midway between the two and not at these records' narrower limits, were 51% off on average (2.25 eV, and at worst 101% too high, for Mo in MoSi₂) for 10 cases in TiC, ZrC, NbC, NiAl, MoSi₂, TiSi₂, CoSi₂ and TiN, and 9 were too high. That misses our mark for the values. The other functionals erred alike. The cell's size and the search's limits explain a part. The rest, which wasn't tested, is probably that real samples are off stoichiometry, and diffuse by clusters of defects or along boundaries. So diffusion in a real film may be many decades faster. The barrier wasn't checked apart from the other terms. In tests, a final mesh 1.6 times as dense moved 9 barriers by 0.01 eV on average (0.4% of their size, and 0.03 eV at most), and 21 vacancies' formation energies by 0.03 eV on average (1.4% of their size, and 0.13 eV at most). Cells of twice the size moved 14 barriers by 0.09 eV on average (3.0% of their size, and 0.39 eV at most), and 12 vacancies' formation energies by 0.07 eV on average (2.3% of their size, and 0.29 eV at most). VASP in our DFT code's place moved 7 barriers by 0.01 eV on average (0.3% of their size, and 0.02 eV at most), and 4 vacancies' formation energies by 0.01 eV on average (0.3% of their size, and 0.02 eV at most). The search can miss a lower path or form. Of 53 routes that a test searched again, twice as hard and with other potentials, 4 ended with a saddle or a resting form over 0.1 eV lower, and 2 with one that much higher, by up to 23% of the barrier. Binding energies are less sure in proportion. The denser mesh moved 7 of them by 0.03 eV on average (9% of their size, and 0.06 eV at most), and the larger cells moved 10 by 0.04 eV (10%, and 0.14 eV at most).", "host": {"name": "hexagonal MoC", "structure": "WC type", "space_group": "P-6m2 (187)", "r²SCAN lattice constants, Å": [2.912, 2.912, 2.817], "r²SCAN bulk modulus, GPa": 365, "supercell": "128 sites, at least 11.27 Å from their images", "formation energy, eV per atom": {"r²SCAN": -0.21, "PBEsol": -0.23, "RPBE": -0.18, "optB86b-vdW": -0.23}, "r²SCAN mean Bader charges, e": {"Mo": 1.34, "C": -1.34}, "r²SCAN chemical potentials, in eV from the pure elements'": {"Mo-rich": {"Mo": 0.0, "C": -0.43}, "C-rich": {"Mo": -0.43, "C": 0.0}}}, "values": {"migration barrier, eV": {"r²SCAN": 3.02, "PBEsol": 3.17, "RPBE": 2.94, "optB86b-vdW": 3.08}, "vacancy's formation energy, eV": {"against pure Mo": {"r²SCAN": 5.99, "PBEsol": 6.28, "RPBE": 5.59, "optB86b-vdW": 6.09}, "Mo-rich": {"r²SCAN": 5.99, "PBEsol": 6.28, "RPBE": 5.59, "optB86b-vdW": 6.09}, "C-rich": {"r²SCAN": 5.56, "PBEsol": 5.83, "RPBE": 5.22, "optB86b-vdW": 5.64}}, "activation energy with equilibrium vacancies, eV": {"Mo-rich": {"r²SCAN": 8.54, "PBEsol": 9.02, "RPBE": 8.1, "optB86b-vdW": 8.75}, "C-rich": {"r²SCAN": 8.11, "PBEsol": 8.57, "RPBE": 7.73, "optB86b-vdW": 8.3}}, "binding energy of the lowest pair, eV": {"r²SCAN": 0.47, "PBEsol": 0.43, "RPBE": 0.43, "optB86b-vdW": 0.42}, "activation energy at a fixed concentration of vacancies, eV": {"r²SCAN": 2.55, "PBEsol": 2.74, "RPBE": 2.51, "optB86b-vdW": 2.66}, "r²SCAN binding energy of a pair 5.04 Å apart, partly with the quicker settings, eV": 0.08, "the path's highest hop that moves the guest": {"in which": "the guest moves 2.75 Å", "its top over the lowest pair, eV": {"r²SCAN": 1.73, "PBEsol": 1.78, "RPBE": 1.68, "optB86b-vdW": 1.77}}, "directions": "That barrier is for travel within the (0 0 1) plane or any equivalent. A vacancy that goes further than 5.1 Å from the guest wasn't tried, and might open more directions at that barrier.", "migration barrier in all three dimensions (an upper bound), eV": {"r²SCAN": 3.17, "PBEsol": 3.23, "RPBE": 3.02, "optB86b-vdW": 3.16}, "agreement": "r²SCAN, PBEsol, RPBE and optB86b-vdW put the migration barrier from 2.94 to 3.17 eV, a spread of 8% of r²SCAN's value."}, "rates": {"about": "Each is log₁₀ of a rate in s⁻¹, as ν exp(−E/kT) with that functional's energy. ν is 4.3 THz, the frequency in a sine-shaped well of the limiting hop's r²SCAN height, length and mass. That leaves out the entropy and the number of equivalent hops, which can add two or more decades, and an error of 0.1 eV is 0.75 decades at 400 °C.", "one pair's passages over the highest saddle": {"100 °C": {"r²SCAN": -28.1, "PBEsol": -30.1, "RPBE": -27.1, "optB86b-vdW": -28.9}, "400 °C": {"r²SCAN": -9.9, "PBEsol": -11.1, "RPBE": -9.4, "optB86b-vdW": -10.4}, "800 °C": {"r²SCAN": -1.5, "PBEsol": -2.2, "RPBE": -1.2, "optB86b-vdW": -1.8}}}, "the lowest form, in r²SCAN": {"form": "The guest is on a site of Mo, 0.08 Å from its centre. Empty site: Mo (2.8 Å from the guest).", "guest's nearest atoms' distances, Å": {"C": [2.23, 2.23, 2.28, 2.28, 2.29, 2.29], "Mo": [2.83, 2.83, 2.85]}, "guest's Bader charge, e": 1.93, "guest's Bader volume, Å³": 10.8, "guest's moment, μB": 0.0, "relaxation volume, Å³": 2.4, "atoms around the guest (x y z from it, Å)": "C 1.47 -0.69 -1.53; C 1.47 -0.69 1.53; C -1.56 -0.81 -1.46; C -1.56 -0.81 1.46; C -0.06 1.77 -1.46; C -0.06 1.77 1.46; Mo -0.05 0.06 2.83; Mo -0.05 0.06 -2.83; Mo 2.85 0.06 0.00; Mo -1.53 -2.51 0.00; Mo 1.41 2.59 0.00; Mo -2.99 0.06 0.00; Mo -1.52 2.60 0.00"}, "the highest saddle, in r²SCAN": {"on a hop in which": "an atom of Mo moves 2.84 Å", "that atom's nearest atoms' distances, Å": {"C": [1.95, 1.95, 2.45, 2.45, 2.45, 2.46], "Mo": [2.45]}, "guest's nearest atoms' distances, Å": {"C": [2.22, 2.22, 2.28, 2.28, 2.3, 2.3], "Mo": [2.83, 2.83, 2.86]}, "guest's Bader charge, e": 1.93, "guest's Bader volume, Å³": 10.7, "guest's moment, μB": 0.0, "relaxation volume, Å³": 4.8, "atoms around the guest (x y z from it, Å)": "C 1.47 -0.65 1.53; C 1.47 -0.65 -1.53; C -1.58 -0.78 -1.45; C -1.58 -0.78 1.45; C -0.05 1.77 -1.46; C -0.05 1.77 1.46; Mo -0.06 0.08 2.83; Mo -0.06 0.08 -2.83; Mo 2.86 0.08 0.00; Mo -1.60 -2.45 0.00; Mo 1.42 2.60 0.00; Mo -1.49 2.57 0.00; Mo -3.01 0.09 0.00"}, "path": {"about": "Energies here are r²SCAN's with the quicker settings, over form A, which is the lowest with the final ones. These hops can be repeated without end, and each round advances the guest by 2.52 Å along [1 -1 0] on average.", "forms": {"A": {"energy, eV": 0.0, "form": "The guest is on a site of Mo, 0.08 Å from its centre. Empty site: Mo (2.8 Å from the guest)."}, "B": {"energy, eV": 0.38, "form": "The guest is on a site of Mo, 0.01 Å from its centre. Empty site: Mo (5.0 Å from the guest)."}}, "hops": [{"from": "A", "to": "B", "in which": "an atom of Mo moves 2.84 Å", "top, eV": 3.02}, {"from": "B", "to": "A", "in which": "an atom of Mo moves 2.84 Å", "top, eV": 3.02}, {"from": "A", "to": "A", "in which": "an atom of Mo moves 2.9 Å", "top, eV": 2.88}, {"from": "A", "to": "A", "in which": "the guest moves 2.75 Å", "top, eV": 1.72}]}, "run_times": ["r²SCAN relaxation of the perfect supercell, in our DFT code (128 atoms): 54 s on 16 vCPUs (AMD EPYC).", "r²SCAN single points at the full cutoff, on the fine mesh with a search for lower electronic states, and on the coarse mesh, in our DFT code, 2 runs (127 to 128 atoms): 450 to 935 s each on 16 vCPUs (AMD EPYC, Intel Xeon).", "single points in PBEsol, RPBE, optB86b-vdW, in our DFT code, 2 runs (127 to 128 atoms): 96 to 112 s each on 8 vCPUs (AMD EPYC).", "relaxations of a reference crystal or molecule in each functional, in our DFT code, 8 runs (1 to 8 atoms): 5 to 24 s each on 8 vCPUs (AMD EPYC).", "a search for forms and paths with the learned potential PET-OMat-S 1.0, which only proposes structures (127 atoms): 1,938 s on 8 vCPUs (AMD EPYC).", "a stretch of the search for the lowest path, which is many r²SCAN relaxations and elastic bands, in our DFT code (127 atoms): 221 s on one H100.", "r²SCAN single points at the full cutoff, on the fine mesh with a search for lower electronic states, and on the coarse mesh, in our DFT code, 6 runs (127 to 128 atoms): 31 to 58 s each on one H100.", "single points in PBEsol, RPBE, optB86b-vdW, in our DFT code, 2 runs (127 to 128 atoms): 11 to 27 s each on one H100.", "a search for single sites' forms with the learned potential PET-OMat-S 1.0, which only proposes structures, 2 runs (127 to 128 atoms): 66 to 419 s each on 4 vCPUs (AMD EPYC).", "r²SCAN relaxations of one site, in our DFT code, 2 runs (127 to 128 atoms): 74 to 503 s each on 8 vCPUs (AMD EPYC, AMD EPYC 9755)."]}